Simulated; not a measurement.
{"formula": "TlPbGeTe3", "space_group": "P2_1/m", "property": "electric field gradients and quadrupole couplings", "method": {"name": "r²SCAN+rVV10", "program": "dft", "known_error": "In our tests on 74 crystals, 83 quadrupole couplings of various elements lay typically 10% from the measured ones, and within 25% four times in five, though small ones can be far off."}, "notes": ["The gradients are for atoms at rest. Vzz is the tensor's principal value of largest size. A coupling is the size of eQVzz/h, for the isotope's tabulated quadrupole moment Q (Stone, IAEA, INDC(NDS)-0833, 2021). A site's number counts its element's sites in the structure's order.", "Spin–orbit coupling is left out, which can move the gradients at and beside Tl, Pb and Te. In our tests it moved some heavy elements' by next to nothing, and Bi's in Bi₂Se₃ by over half.", "We haven't compared a gradient at Tl and Pb with measurement, so the known error doesn't cover it."], "caution": "Some of these results are doubtful; see the notes after them.", "values": {"sites": {"Tl": {"Vzz_1e21_V_per_m2": 14.1, "asymmetry": 0.27}, "Pb": {"Vzz_1e21_V_per_m2": -13.0, "asymmetry": 0.2}, "Ge": {"Vzz_1e21_V_per_m2": -6.73, "asymmetry": 0.24, "Vzz_axis": "towards a neighbouring Te", "isotope": "73Ge", "quadrupole_coupling_size_MHz": 31.9, "highest_NQR_line_MHz": 5.29}, "Te1": {"Vzz_1e21_V_per_m2": 40.5, "asymmetry": 0.33}, "Te2": {"Vzz_1e21_V_per_m2": -10.5, "asymmetry": 0.02}, "Te3": {"Vzz_1e21_V_per_m2": 33.9, "asymmetry": 0.9}}}, "structure": {"cell": {"a": 8.546, "b": 4.901, "c": 9.815, "beta": 101.6}, "sites": [["Tl", "2e", 0.2295, 0.25, 0.2608], ["Pb", "2e", 0.6765, 0.25, 0.1032], ["Ge", "2e", 0.1006, 0.25, 0.6163], ["Te", "2e", 0.0566, 0.25, 0.8745], ["Te", "2e", 0.5228, 0.25, 0.7941], ["Te", "2e", 0.796, 0.25, 0.4593]], "relaxed_in": "r²SCAN+rVV10", "starting_structure": "a calculated one from the Alexandria database"}, "ground_state": {"method": "r²SCAN+rVV10", "program": "dft", "energy_above_hull_meV_per_atom": 79, "magnetic_order": "none"}, "notes_on_the_results": {"notes": ["By Löwdin's projections, Ge's p orbital along the axis of Vzz holds 0.84 electrons, and the two across it 0.75 each on average. These counts move charge from anions to cations, so they compare only between sites with like neighbours, and to about 0.03 electron. In our tests an imbalance of under 0.2 electron followed the gradient poorly.", "At Tl, Pb, Te1, Te2 and Te3, a coarser mesh of k-points may change the gradient by up to a quarter, or by 0.04 × 10²¹ V/m² where it is small.", "Where the asymmetry is near 1, Vzz's sign and axis say little."]}, "run_times": {"this_property": ["r²SCAN+rVV10 single point with electric field gradients, 2 runs (12 atoms): 27 s (210 k-points) and 46 s (480 k-points) on 16 vCPUs (Intel Xeon).", "r²SCAN+rVV10 single point (12 atoms, 210 k-points): 33 s on 16 vCPUs (Intel Xeon).", "Together these used 28 vCPU-minutes."]}}